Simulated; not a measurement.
{"formula": "YZrGa4", "space_group": "Immm", "property": "optical response and colour of a metal", "method": {"name": "r²SCAN", "program": "dft", "known_error": "In our tests on 21 metals, its reflectance near 633 nm missed the measured one by 4 percentage points in the median, but by 19 to 28 in copper, TiN and AuAl₂, and in an earlier test by 38 in VN."}, "notes": ["The spectrum is that of independent particles, without local fields or spin–orbit coupling. The free electrons' damping isn't calculated, but taken as 0.1 eV. The transitions between bands are smeared by 0.1 eV, and their lifetimes, which would smooth peaks and dips, are left out.", "A reflectance is a flat surface's at normal incidence, and the colour is that of its mirror reflection in daylight. They and ε are means over polarisations. The film is free-standing and has that mean ε, and the sunlight is AM1.5G. The sphere is far smaller than the wavelength, and a value for a range is a mean over photon energy. The dip is the lowest clear local minimum from 390 to 750 nm, and its place is only rough.", "The lowest plasmon is taken as the first energy at which ε₁ rises through zero with an ε₂ under 2, or under 5 if that zero is sharp. The strongest peak of energy loss can lie far higher. Over 8 eV ε₁ often grazes zero, so the plasmon can be many eV wide, and another zero could have counted. Its energy hasn't been tested against measurement."], "structure": {"cell": {"a": 4.118, "b": 7.166, "c": 7.764}, "sites": [["Y", "2a", 0, 0, 0], ["Zr", "2c", 0.5, 0.5, 0], ["Ga", "8l", 0, 0.334, 0.2475]], "relaxed_in": "r²SCAN", "starting_structure": "a calculated one from the Alexandria database"}, "values": {"unscreened_plasma_energy_of_free_electrons_eV": 3.88, "least_unscreened_plasma_energy_over_polarisations_eV": 3.6, "polarisation_of_plasmon_and_onset": "along b", "lowest_plasmon_eV": 14.71, "interband_onset_eV": null, "reflectance_percent": {"450 nm": 47, "550 nm": 47, "633 nm": 50, "650 nm": 51}, "permittivity_at_633_nm": {"ε1": 3.8, "ε2": 18}, "dip_in_reflectance": {"wavelength_nm": 460, "reflectance_percent": 47}, "interband_ε2": {"0.5 eV": 32, "0.75 eV": 21, "1 eV": 18, "1.25 eV": 18, "1.5 eV": 24, "2 eV": 17, "3 eV": 18, "5 eV": 13}, "colour_CIELAB": {"L*": 75, "a*": 1, "b*": 0, "C*": 1}, "sunlight_absorbed_by_an_opaque_piece_percent": 48, "daylight_through_a_10_nm_film_percent": 25, "width_of_hyperbolic_range_eV": 0.0, "absorption_of_a_small_sphere_in_water_um2_per_um3": {"400 to 700 nm": 12, "700 to 1350 nm": 5.0}, "mean_interband_ε2_from_800_to_2500_nm": 21}, "ground_state": {"method": "r²SCAN", "program": "dft", "energy_above_hull_meV_per_atom": 62, "magnetic_order": "none"}, "notes_on_the_results": {"notes": ["The free electrons' plasma energy is 3.88 eV (3.8 along a, 4.2 along b and 3.6 along c). The plasmon is given for light polarised along b, where the crystal conducts best. That polarisation's ε₁ first rises through zero at 0.96 eV, but with an ε₂ of 23 that is too damped to count as a plasmon. The lowest zero that is sharp, or has little loss, is the plasmon at 14.71 eV.", "Up to 8 eV, the mean ε₂ of the transitions between bands has a local peak of 25 at 1.6 eV. For light polarised along b, the ε₂ of the transitions between bands is already over 1 at 0.3 eV, the lowest energy that is looked at, so no onset is given. A clear window, in which it stays under 1 just above the plasmon, is looked for only where the plasmon lies under 5 eV.", "At 633 nm, by axis, ε is 2.9 + 20i along a, −1.2 + 18i along b and 9.7 + 16i along c. Depending on the polarisation, it reflects 52% along a, 53% along b and 45% along c, a contrast of 8 points.", "The absorption of a small sphere of it in water has no strong, clear peak between 0.5 and 5 eV, but rises to 45 μm² per μm³ by 5 eV. The sphere's plasmon needs ε₁ near −3.5 and a small ε₂.", "From 2.82 eV to 4.33 eV, ε₁ is negative for one polarisation and positive for another, and that is the widest of several such stretches. But to count as hyperbolic it has to be larger in size than ε₂ in both, and no such range is 0.05 eV wide. Within that stretch it comes nearest at 3.34 eV, where ε is 3.1 + 17i along a, 4.9 + 15i along b and −4.4 + 14i along c."]}, "run_times": {"this_property": ["r²SCAN single point with independent-particle optics (6 atoms, 540 k-points, 270-point k-mesh for the optics, 82 bands, k·p interpolation between the k-points): 58 s on 4 vCPUs (AMD EPYC)."]}}